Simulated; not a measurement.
{"material": "amorphous Sr₀.₇Si₀.₃O₁.₃ on 4H-SiC", "family": "amorphous insulators on GaN and silicon carbide", "design": {"channel": "4H-SiC", "host": "Sr", "guest": "Si", "share": 0.3, "nitrogen": 0}, "what": "band alignment of amorphous Sr₀.₇Si₀.₃O₁.₃ on 4H-SiC(0001)", "method": "The line-up is the mean of 10 stacks in r²SCAN, and the insulator's edges are the median of 6 vibrating cells in dielectric-dependent PBE0. All were quenched with the learned potential PET-MAD. The channel's edges are HSE06's, with spin–orbit coupling. The code is our DFT code, but for the channel's lattice and spin–orbit shift and the permittivity, which are VASP's. The interfaces are abrupt, with no interlayer. A stack has a gap if r²SCAN gives it over 0.3 eV at its one k-point. The others are averaged in, and the barriers are unsound if they are the majority. VASP is version 6.6.1, in our patched build r9 for the channel, and our patched build r10 for the permittivity. Stacks and cells of the glass are tested by their structures, with limits of our own, and those that fail are left out of the means. A stack fails if no chain of bonds leads through its insulator, if it holds a molecule of N₂, or if it partly crystallised. A cell of the glass fails for either of the last two reasons, and also counts as partly crystallised if neighbouring cations' bond-order vectors q₆ overlap by over 0.5 on average. One with a bond between two anions is also run in r²SCAN on 2×2×2 k-points, and fails unless it has a gap of at least 0.5 eV there. Any that fail several tests are counted under only one. The method's own check against measurements was made without these tests. In 1 of the 6 cells of the glass that count, the relaxation stopped with a force of over 0.1 eV/Å left. The largest is 0.23 eV/Å. PET-MAD gives forces in two ways, as the gradient of its energy and by a quicker direct prediction, which needn't agree with it. The glass alone was quenched with the gradient. The stacks, and the glasses in the method's own check against measurements, were quenched with the direct forces. On average, the middles of the stacks' films are 83% as dense as the glass. The optical permittivity is from r²SCAN in VASP.", "check_against_measurements": {"summary": "Barriers for holes were compared with 18 photoemission values from three groups, mostly of simple oxides on GaN. A change of insulator within one group's values was 0.63 eV off, against 1.03 eV for predicting no change, but among the metal oxides alone it was hardly better than predicting no change. Barriers for electrons failed the same check (1.6 eV off, no better than no change), and oxynitrides, the interface's own dipole and the other properties are unchecked.", "properties": {"barrier for holes": {"bar": "missed, with an error in a change of 0.63 eV, where 0.5 was allowed and predicting no change gives 1.03", "least_change_taken_as_resolved": "0.65 eV"}}, "failed": {"barrier for electrons": "an error in a change of 1.63 eV, against a bar of 0.50 and 1.60 for predicting no change"}}, "known_limit": "Against 12 measured cases on GaN and SiC, ten of this method's conduction edges were within about 0.8 eV, as often high as low. MgO's was about 3 eV too low, and that of an oxide of Al and Ti 1.5 eV too high. So a change in the barrier for electrons between insulators was no better than predicting none.", "caveats": ["By our own rule, a cell is partly crystallised if its cations' strongest Bragg peak is over half a perfect crystal's. Glassy ones have 0.15 to 0.4 of it, and some lie between.", "The hybrid's gaps of these glasses can miss those of real films by about 2 eV either way. Silica's is 9.9 eV against a measured 8.9 (Afanas'ev and Stesmans, 2000), and MgO's barriers on GaN are 2.3 eV for holes and 0.1 for electrons, against a measured 1.2 and 2.8 (Supardan and colleagues, 2019)."], "percent_of_stacks_with_a_gap": 100.0, "channel_gap_ev": 3.137, "values": {"electron_barrier_ev": 0.697, "hole_barrier_ev": 2.055, "insulator_gap_ev": 5.889, "density_g_cm3": 3.875, "optical_permittivity": 2.813}, "standard_errors_of_sampling": {"electron_barrier_ev": 0.313, "hole_barrier_ev": 0.311, "insulator_gap_ev": 0.132, "density_g_cm3": 0.033, "optical_permittivity": 0.015}, "tests_of_the_structures": {"stacks": {"calculated": 10, "passed": 10}, "cells_of_the_glass": {"calculated": 6, "passed": 6}}, "definitions": "The barrier for holes is the channel's valence edge less the insulator's, and that for electrons is the insulator's conduction edge less the channel's. By our own rule, the glass's valence edge passes over one filled level for every 20 anions, which in oxides usually puts it 0.2 to 0.7 eV under the highest, and with nitrogen can put it further. Its conduction edge passes over up to as many empty levels that are spread over fewer than ten atoms.", "run_times": ["r²SCAN and HSE06 on the channel's crystal in our DFT code (8 atoms): 8 s on 16 vCPUs (Intel Xeon).", "melt and quench of the insulator on the channel with PET-MAD, 10 runs (279 atoms): 825 to 1,529 s each on 16 vCPUs (AMD EPYC, Intel Xeon).", "r²SCAN relaxation of the stack in our DFT code, 10 runs (375 atoms): 237 to 574 s each on 16 vCPUs (Intel Xeon).", "melt, quench and vibrations of the glass with PET-MAD, on its energy's gradient, 6 runs (106 atoms): 2,519 to 3,505 s each on 4 vCPUs (AMD EPYC).", "r²SCAN relaxation of the glass in our DFT code, 6 runs (106 atoms): 272 to 932 s each on 16 vCPUs (AMD EPYC, Intel Xeon).", "levels of the glass in our DFT code, once with HSE06 and twice with dielectric-dependent PBE0, 6 runs (106 atoms): 210 to 1,200 s each on 16 vCPUs (AMD EPYC, Intel Xeon)."]}